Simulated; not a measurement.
{"series": "Permittivity and gap: a (hkl) superlattice of rock-salt SrO and BaO, with 1 and 1 planes of cations in turn, stress-free", "what_changes": "the layers' plane", "about": "These values are gathered from the members' own records, and the series may have further members that aren't given here. A pair of members is compared in the methods that have both. The methods disagree on it if two put it in opposite orders, each by more than any stated margin, and it's otherwise too close to tell if one is within that margin. Signs are counted likewise. A percentage is null where the mean size is within the margin. Agreement between methods doesn't show that they're right.", "quantities": [{"quantity": "1000 over the static permittivity normal to the layers", "methods_and_checks": ["DFT in VASP at 0 K, in small ordered cells, from structures that the learned potential PET-MAD proposed. Each functional has its own relaxations. Of the checks against measurements that bear on such cells, r²SCAN+rVV10 passed 2 and missed none, as the members' records say. None was of a superlattice."], "members": [{"member": "(001)", "note": "By formal charges, its ions' shifts give a polarisation in µC/cm² of 0 in r²SCAN+rVV10, 11 in PBEsol and 12.6 in the LDA. In r²SCAN+rVV10 a direction is too flat to resolve, so the value may be as low as 0. Its own record lists a doubt.", "r²SCAN+rVV10": 0.6, "PBEsol": 41.3, "LDA": 50.6}, {"member": "(110)", "note": "By formal charges, its ions' shifts give a polarisation in µC/cm² of 2.2 in r²SCAN+rVV10, 11 in PBEsol and 12.6 in the LDA. Its own record lists a doubt.", "r²SCAN+rVV10": 19.5, "PBEsol": 20.8, "LDA": 25.7}, {"member": "(111)", "r²SCAN+rVV10": 36.8, "PBEsol": 28.8, "LDA": 30.8}], "agreement": {"margin": 0.4, "all methods": {"on_each_member's_sign": {"agree": 3, "disagree": 0}, "on_each_pair's_order": {"agree": 1, "disagree": 2}}, "PBEsol against r²SCAN+rVV10": {"on_each_member's_sign": {"agree": 3, "disagree": 0}, "on_each_pair's_order": {"agree": 1, "disagree": 2}, "mean_difference": 11.3, "mean_absolute_difference_as_percent_of_the_mean_size": 87.9, "mean_absolute_difference_in_changes_between_members_as_percent_of_their_mean_size": 134.5}, "LDA against r²SCAN+rVV10": {"on_each_member's_sign": {"agree": 3, "disagree": 0}, "on_each_pair's_order": {"agree": 1, "disagree": 2}, "mean_difference": 16.7, "mean_absolute_difference_as_percent_of_the_mean_size": 109.3, "mean_absolute_difference_in_changes_between_members_as_percent_of_their_mean_size": 154.7}}}, {"quantity": "1000 over the mean static permittivity", "methods_and_checks": ["DFT in VASP at 0 K, in small ordered cells, from structures that the learned potential PET-MAD proposed. Each functional has its own relaxations. Of the checks against measurements that bear on such cells, r²SCAN+rVV10 passed 2 and missed none, as the members' records say. None was of a superlattice."], "members": [{"member": "(001)", "note": "By formal charges, its ions' shifts give a polarisation in µC/cm² of 0 in r²SCAN+rVV10, 11 in PBEsol and 12.6 in the LDA. In r²SCAN+rVV10 a direction is too flat to resolve, so the value may be as low as 0. Its own record lists a doubt.", "r²SCAN+rVV10": 1.8, "PBEsol": 24.8, "LDA": 30.5}, {"member": "(110)", "note": "By formal charges, its ions' shifts give a polarisation in µC/cm² of 2.2 in r²SCAN+rVV10, 11 in PBEsol and 12.6 in the LDA. Its own record lists a doubt.", "r²SCAN+rVV10": 7.9, "PBEsol": 25.0, "LDA": 30.8}, {"member": "(111)", "r²SCAN+rVV10": 35.7, "PBEsol": 27.7, "LDA": 29.6}], "agreement": {"margin": 0.4, "all methods": {"on_each_member's_sign": {"agree": 3, "disagree": 0}, "on_each_pair's_order": {"agree": 0, "disagree": 2, "too_close_to_tell": 1}}, "PBEsol against r²SCAN+rVV10": {"on_each_member's_sign": {"agree": 3, "disagree": 0}, "on_each_pair's_order": {"agree": 2, "disagree": 0, "too_close_to_tell": 1}, "mean_difference": 10.7, "mean_absolute_difference_as_percent_of_the_mean_size": 105.9, "mean_absolute_difference_in_changes_between_members_as_percent_of_their_mean_size": 91.4}, "LDA against r²SCAN+rVV10": {"on_each_member's_sign": {"agree": 3, "disagree": 0}, "on_each_pair's_order": {"agree": 0, "disagree": 2, "too_close_to_tell": 1}, "mean_difference": 15.2, "mean_absolute_difference_as_percent_of_the_mean_size": 127.1, "mean_absolute_difference_in_changes_between_members_as_percent_of_their_mean_size": 102.7}}}, {"quantity": "the permittivity between fields of ±1 MV/cm normal to the layers", "methods_and_checks": ["DFT in VASP at 0 K, in small ordered cells, from structures that the learned potential PET-MAD proposed. Each functional has its own relaxations. For such cells it has no check against measurements."], "members": [{"member": "(001)", "note": "Its own record lists a doubt.", "r²SCAN+rVV10": 90.1, "PBEsol": 24.6, "LDA": 19.9}, {"member": "(110)", "note": "Its own record lists a doubt.", "r²SCAN+rVV10": 49.4, "PBEsol": 47.3, "LDA": 38.7}, {"member": "(111)", "r²SCAN+rVV10": 27.0, "PBEsol": 34.8, "LDA": 32.7}], "agreement": {"margin": 1.2, "all methods": {"on_each_member's_sign": {"agree": 3, "disagree": 0}, "on_each_pair's_order": {"agree": 1, "disagree": 2}}, "PBEsol against r²SCAN+rVV10": {"on_each_member's_sign": {"agree": 3, "disagree": 0}, "on_each_pair's_order": {"agree": 1, "disagree": 2}, "mean_difference": -19.9, "mean_absolute_difference_as_percent_of_the_mean_size": 45.3, "mean_absolute_difference_in_changes_between_members_as_percent_of_their_mean_size": 116.2}, "LDA against r²SCAN+rVV10": {"on_each_member's_sign": {"agree": 3, "disagree": 0}, "on_each_pair's_order": {"agree": 1, "disagree": 2}, "mean_difference": -25.1, "mean_absolute_difference_as_percent_of_the_mean_size": 52.0, "mean_absolute_difference_in_changes_between_members_as_percent_of_their_mean_size": 120.3}}}, {"quantity": "the gap, in eV", "methods_and_checks": ["DFT in VASP at 0 K, in small ordered cells, from structures that the learned potential PET-MAD proposed. Each functional has its own relaxations, but for the hybrids and any G₀W₀, which are on the r²SCAN+rVV10 structures. Of the checks against measurements that bear on such cells, HSE06 passed 1 and missed none, as the members' records say. None was of a superlattice."], "members": [{"member": "(001)", "note": "Its own record lists a doubt.", "r²SCAN+rVV10": 2.53, "PBEsol": 2.24, "LDA": 2.11, "HSE06": 3.58, "dielectric-dependent hybrid": 4.26}, {"member": "(110)", "note": "Its own record lists a doubt.", "r²SCAN+rVV10": 2.54, "PBEsol": 2.24, "LDA": 2.11, "HSE06": 3.59, "dielectric-dependent hybrid": 4.27}, {"member": "(111)", "r²SCAN+rVV10": 2.96, "PBEsol": 2.5, "LDA": 2.36, "HSE06": 4.0, "dielectric-dependent hybrid": 4.67}], "agreement": {"margin": 0.02, "all methods": {"on_each_member's_sign": {"agree": 3, "disagree": 0}, "on_each_pair's_order": {"agree": 2, "disagree": 0, "too_close_to_tell": 1}}, "PBEsol against r²SCAN+rVV10": {"on_each_member's_sign": {"agree": 3, "disagree": 0}, "on_each_pair's_order": {"agree": 2, "disagree": 0, "too_close_to_tell": 1}, "mean_difference": -0.35, "mean_absolute_difference_as_percent_of_the_mean_size": 13.1, "mean_absolute_difference_in_changes_between_members_as_percent_of_their_mean_size": 39.5}, "LDA against r²SCAN+rVV10": {"on_each_member's_sign": {"agree": 3, "disagree": 0}, "on_each_pair's_order": {"agree": 2, "disagree": 0, "too_close_to_tell": 1}, "mean_difference": -0.483, "mean_absolute_difference_as_percent_of_the_mean_size": 18.1, "mean_absolute_difference_in_changes_between_members_as_percent_of_their_mean_size": 41.9}, "HSE06 against r²SCAN+rVV10": {"on_each_member's_sign": {"agree": 3, "disagree": 0}, "on_each_pair's_order": {"agree": 2, "disagree": 0, "too_close_to_tell": 1}, "mean_difference": 1.05, "mean_absolute_difference_as_percent_of_the_mean_size": 39.1, "mean_absolute_difference_in_changes_between_members_as_percent_of_their_mean_size": 2.3}, "dielectric-dependent hybrid against r²SCAN+rVV10": {"on_each_member's_sign": {"agree": 3, "disagree": 0}, "on_each_pair's_order": {"agree": 2, "disagree": 0, "too_close_to_tell": 1}, "mean_difference": 1.72, "mean_absolute_difference_as_percent_of_the_mean_size": 64.4, "mean_absolute_difference_in_changes_between_members_as_percent_of_their_mean_size": 4.7}}}]}